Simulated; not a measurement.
{"film": "amorphous In–Ga oxide (In:Ga = 1:2)", "atoms_in_a_cell": {"In": 24, "Ga": 48, "O": 108}, "method": "Plane-wave PAW calculations in our DFT code, on periodic amorphous cells of about 72 metal atoms, which a learned potential quenched and r²SCAN relaxed. The other methods are single points there, and the nuclei are at rest. DD-PBE0 has 1/ε∞ of exact exchange, and HISS is a double range-separated hybrid. DD-RSH-CAM has Thomas and Fermi's range here, counting the d shells, which isn't fitted to ε(q) as the published method's is. In the gaps that share is 0.284 and that range 1.29 Å⁻¹, while for ε∞ DD-PBE0's share is 1.11 over r²SCAN's ε∞ of the cell. The structures are from the one k-point (¼, ¼, ¼), and the levels and masses from a 2×2×2 mesh that includes Γ. Permittivities are by perturbation theory, with the field on a shifted 2×2×2 mesh. The middle of the smooth cutoff is at 540 eV, or 510 in the hybrids and 570 in TASK, and the ageing's trials were at 330.", "film's_making": "The film is modelled by 8 cubic, periodic and stoichiometric cells of 180 atoms, with no surface and no hydrogen of their own. A learned potential cooled each from a melt, at 10 K/ps from 1,900 to 700 K, at no pressure. r²SCAN relaxed the cells to zero pressure, though a cube keeps a shear stress of about 1 GPa, and aged them: it put a vacancy (neutral, and +2) or a proton at each O, or a hydride beside each metal atom, relaxed, undid that and relaxed again, and kept any form that was over 0.04 eV lower with no O–O or metal–metal bond. A wider search can still find lower ones. A sputtered or ALD film isn't made so, and its structure may differ.", "definitions": "The gap is from the highest filled level to the lowest empty one. The former is a localised tail state, so it isn't a Tauc gap. An edge's zero is the electrostatic potential within 0.5 Å of the O nuclei, less the free atom's, as a mean. It depends on the PAW datasets, so only changes between films in one method mean anything. Those aren't band offsets, since the zero moves with O's neighbours, as a core level does. The mass is the mean of three at the conduction band's minimum, with no carriers. The ions' part is harmonic and at fixed strain, and one soft mode can raise it greatly, so a film's is its cells' median. A metal atom is bonded to each O within 2.65 Å for In, 2.4 for Ga and 2.5 for Zn. The number of atoms that a state is spread over is the inverse of the sum of their shares' squares. Bragg strength is the mean of the three largest |⟨exp(ik·r)⟩|², and crystal-like atoms are counted by Steinhardt's q₆, each for the more ordered of the cations and the anions. A cell that passed 0.35 or 25% was dropped.", "known_errors": "In one cell of InGaZnO₄, Γ alone gave gaps within 0.05 eV (1.1%) of this mesh's in r²SCAN, TASK, HSE06, PBE0, DD-RSH-CAM and G₀W₀, and finer meshes raised r²SCAN's ε∞ by 0.4%. G₀W₀'s gap there, at Γ, was 21% wider from HSE06 than from r²SCAN. Before any ageing, eight cells of InGaZnO₄ that were three times as large had mean gaps at Γ 11 ± 4% narrower in r²SCAN and 7 ± 2% in HSE06 than eight of this size (with standard errors). So the gap isn't converged in size, probably since a larger cell holds a deeper tail state. In r²SCAN those cells were 1.3 ± 0.8% denser, and their mean bonds 0.1 to 0.2% longer. For ten cells drawn at random across the films, r²SCAN in VASP (at 600 eV, with its own PAW datasets) gave gaps at Γ 1.2 to 2.7% narrower than our DFT code's, and pressures of 0.8 to 1.1 GPa, which our DFT code's stiffnesses turn into 0.8 to 1.2% more volume. With harder datasets, at 750 eV and Γ alone, one of them had −0.6 GPa.", "lab_check": "Against measured films, r²SCAN's densities of InGaZnO₄, In₂O₃ and Ga₂O₃ were 2.3% off and the peaks of six bond lengths 0.9% (root mean squares), within our bars of 5 and 2%. Ten measured gaps, of eight compositions from In:Ga:Zn 1:0:1 to Ga₂O₃, were compared with the nearest of ours. On average HSE06's were 21% too narrow, which misses our bar of 15%, r²SCAN's 56%, TASK's 25% and those of G₀W₀ on r²SCAN 6%, while HISS's were 8% too wide, DD-PBE0's 9% and DD-RSH-CAM's 34%. A measured gap is an extrapolated onset, which leaves out the tail states that set these. HSE06's changes with composition were off by 18% of the measured changes (0.14 eV), within our bar of 50%. With no bar set, for InGaZnO₄ and Ga₂O₃ the root of DD-PBE0's ε∞ was 3 to 5% under the refractive index at 620 to 980 nm, and that ε∞ with the ions' part was 1 and 10% over the static permittivity. The masses and edges weren't checked.", "network_in_r²SCAN": {"percent_of_atoms_by_their_number_of_bonds": {"In": {"4": 3, "5": 47, "6": 48, "7": 2}, "Ga": {"4": 55, "5": 39, "6": 6}, "O": {"2": 1, "3": 75, "4": 24}}, "bonds'_quartiles_Å": {"In–O": [2.102, 2.15, 2.223], "Ga–O": [1.847, 1.882, 1.94]}, "percent_of_linked_polyhedra_that_share": {"a corner": 81, "an edge": 19, "a face": 0}, "radius_of_a_cell's_widest_void_to_the_nuclei_Å": 2.5, "Bragg_strength": 0.17, "percent_of_crystal-like_atoms": 2, "mean_Bader_charges_e": {"In": 1.97, "Ga": 1.96, "O": -1.31}}, "edge_states_in_HSE06": {"highest_filled": {"atoms_that_it_is_spread_over": 9, "percent_on": {"In": 3, "Ga": 3, "O": 95}}, "lowest_empty": {"atoms_that_it_is_spread_over": 154, "percent_on": {"In": 23, "Ga": 24, "O": 53}}}, "warnings_on_these_values": ["permittivities: soft_polar_mode (in 8 of 8 cells)"], "values": {"gap, in eV": {"mean": {"r²SCAN": 1.85, "TASK": 2.91, "HSE06": 2.92, "HISS": 3.9, "DD-PBE0": 3.95, "DD-RSH-CAM": 4.66, "G₀W₀ on r²SCAN": 3.4}, "standard_deviation_over_cells": {"r²SCAN": 0.1, "TASK": 0.12, "HSE06": 0.1, "HISS": 0.1, "DD-PBE0": 0.1, "DD-RSH-CAM": 0.11, "G₀W₀ on r²SCAN": 0.12}}, "valence edge against a reference at the O atoms, in eV": {"mean": {"r²SCAN": -10.34, "TASK": -10.89, "HSE06": -11.11, "HISS": -12.15, "DD-PBE0": -11.76, "DD-RSH-CAM": -12.48}, "standard_deviation_over_cells": {"r²SCAN": 0.1, "TASK": 0.11, "HSE06": 0.1, "HISS": 0.09, "DD-PBE0": 0.1, "DD-RSH-CAM": 0.1}}, "conduction edge against a reference at the O atoms, in eV": {"mean": {"r²SCAN": -8.5, "TASK": -7.98, "HSE06": -8.19, "HISS": -8.25, "DD-PBE0": -7.81, "DD-RSH-CAM": -7.82}, "standard_deviation_over_cells": {"r²SCAN": 0.02, "TASK": 0.02, "HSE06": 0.02, "HISS": 0.03, "DD-PBE0": 0.02, "DD-RSH-CAM": 0.03}}, "electron's effective mass, in m₀": {"mean": {"r²SCAN": 0.251, "TASK": 0.305, "HSE06": 0.27}, "standard_deviation_over_cells": {"r²SCAN": 0.005, "TASK": 0.007, "HSE06": 0.005}}, "optical permittivity ε∞": {"mean": {"r²SCAN": 3.85, "DD-PBE0": 3.52}, "standard_deviation_over_cells": {"r²SCAN": 0.05, "DD-PBE0": 0.05}}, "ions' part of the static permittivity": {"median": {"r²SCAN": 9.2}, "standard_deviation_over_cells": {"r²SCAN": 2.2}}, "density, in g/cm³": {"mean": {"r²SCAN": 5.82}, "standard_deviation_over_cells": {"r²SCAN": 0.09}}, "mean In–O bond, in Å": {"mean": {"r²SCAN": 2.176}, "standard_deviation_over_cells": {"r²SCAN": 0.007}}, "mean Ga–O bond, in Å": {"mean": {"r²SCAN": 1.907}, "standard_deviation_over_cells": {"r²SCAN": 0.011}}, "mean number of bonds of In": {"mean": {"r²SCAN": 5.5}, "standard_deviation_over_cells": {"r²SCAN": 0.13}}, "mean number of bonds of Ga": {"mean": {"r²SCAN": 4.51}, "standard_deviation_over_cells": {"r²SCAN": 0.12}}, "mean number of bonds of O": {"mean": {"r²SCAN": 3.23}, "standard_deviation_over_cells": {"r²SCAN": 0.05}}}, "ageing_in_r²SCAN": {"trials": 3729, "of_which_lowered_the_cell": 7, "lower_forms_taken": 7, "each_cell's_fall_in_energy_eV": [0.31, 0.0, 0.43, 0.0, 0.0, 0.0, 0.21, 0.0], "like_trials_afterwards_at_random_sites": 192, "falls_of_over_0.04_eV_in_those": []}, "note_on_the_runs": "A run of the ageing, or of its test, holds dozens to hundreds of relaxations, of which only the longest gives the steps and atoms below. A figure in a warning there is one run's.", "run_times": ["anneals by molecular dynamics, and relaxations with a learned potential, and not DFT, 7 runs (180 atoms): 150 to 1,109 s each on one shared H100.", "r²SCAN relaxation of the atoms and the volume, in our DFT code, 9 runs (180 atoms): 31 to 53 s each on 16 vCPUs (AMD EPYC).", "r²SCAN relaxations that age the cell, in our DFT code, 17 runs (179 to 181 atoms): 188 to 1,228 s each on one H200.", "r²SCAN relaxation of the atoms and the volume, in our DFT code, 4 runs (180 atoms): 8 to 14 s each on one H200.", "permittivities by perturbation theory, in r²SCAN and then DD-PBE0, in our DFT code, 8 runs (180 atoms): 179 to 199 s each on one H200.", "single points in r²SCAN, TASK, HSE06, HISS, DD-PBE0, DD-RSH-CAM, with the search for lower states, in our DFT code, 8 runs (180 atoms): 192 to 220 s each on one H200.", "G₀W₀ on r²SCAN, in our DFT code, 8 runs (180 atoms): 39 to 48 s each on one H200.", "effective masses by perturbation theory, in r²SCAN, TASK and HSE06, in our DFT code, 8 runs (180 atoms): 22 to 29 s each on one H200.", "r²SCAN relaxations that test the cell's ageing, in our DFT code, 8 runs (179 atoms): 83 to 103 s each on one H200."]}